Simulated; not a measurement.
{"formula": "Lu2NiTiO6", "space_group": "R-3", "property": "altermagnetism and spin splitting", "method": {"name": "r²SCAN+U (U = 2.4 eV on Ni and 1.4 eV on Ti)", "program": "dft", "known_error": "Its classing of a given order agreed with a second analysis for all 137 antiferromagnets in our tests, so it is as sure as the calculated order and structure."}, "notes": ["In the calculated order, spins are opposed in half of the Ni–Ni pairs at 5.44 Å and in all at 7.69 Å. The real crystal's pattern can be another.", "The remaining notes are on the crystal's structure and ground state.", "In our tests on oxides of divalent Mn or Ni, the gap in r²SCAN with a U was mostly too narrow, by up to 1.8 eV.", "r²SCAN+U can choose the wrong magnetic order, or give one to a crystal that really has none."], "structure": {"cell": {"a": 5.434, "c": 13.355}, "sites": [["Lu", "6c", 0, 0, 0.2749], ["Ni", "3a", 0, 0, 0], ["Ti", "3b", 0, 0, 0.5], ["O", "18f", 0.0253, 0.4058, 0.2544]], "relaxed_in": "r²SCAN+U (U = 2.4 eV on Ni and 1.4 eV on Ti)", "starting_structure": "a calculated one from the Alexandria database"}, "values": {"is_altermagnet": false, "largest_spin_moment_within_a_sphere_μB": 1.7}, "ground_state": {"method": "r²SCAN+U", "program": "dft", "energy_above_hull_meV_per_atom": 92, "magnetic_order": "antiferromagnetic"}, "notes_on_the_results": {"notes": ["It isn't an altermagnet, since a translation takes one spin's atoms to the other's, which makes the two spins' bands the same at every k-point. None of the orders that were searched is one."]}}